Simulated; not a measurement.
{"formula": "Sc2Si2O7", "space_group": "Fd-3m", "property": "point defect", "of": {"defect": "Si vacancy"}, "method": {"name": "HSE06 supercell at one k-point, with the atoms held where r²SCAN left them after a search in PBEsol, and corrected for its size", "program": "VASP 6.6.1, with our DFT code for the band gap and the permittivities, and pydefect 0.10.1 for the correction", "known_error": "This sort of defect wasn't checked systematically, but donors' levels deeper than 0.1 eV were 0.3 eV from measured ones on average, and anion vacancies' 0.5 eV; it binds localised holes less deeply than our study in r²SCAN, by up to 2 eV in the widest gaps."}, "notes": ["At a charge of −2 or above, the vacancy's holes can bond the anions around it in many ways. So further starting structures brought those anions together, or moved one towards the empty site. The most promising new structures, if any, were also relaxed in r²SCAN, and count where it finds them clearly lower. A still lower one isn't ruled out.", "Only the nearest neighbours are listed, so longer bonds may be left out.", "The remaining notes are on the crystal's structure and ground state.", "The measured crystal that matches it was made under high pressure, and may be only metastable at normal pressure.", "A real form can lie above another if it is made at high pressure or temperature. DFT can also misrank two forms, as r²SCAN puts rutile above anatase, and hcp Co above bcc.", "The gap in r²SCAN is typically 20 to 30% too narrow, by our tests."], "caution": "Some of these results are doubtful; see the notes after them.", "values": {"host_band_gap_eV": 5.67, "stable_charges": null, "transition_levels": [{"charges": "+3/+2", "above_valence_band_eV": null, "below_conduction_band_eV": null}, {"charges": "+2/0", "above_valence_band_eV": 1.15, "below_conduction_band_eV": 4.52}, {"charges": "0/-4", "above_valence_band_eV": null, "below_conduction_band_eV": null}]}, "structure": {"origin_choice": 2, "cell": {"a": 9.286}, "sites": [["Sc", "16c", 0, 0, 0], ["Si", "16d", 0.5, 0.5, 0.5], ["O", "8a", 0.125, 0.125, 0.125], ["O", "48f", 0.4261, 0.125, 0.125]], "relaxed_in": "r²SCAN", "starting_structure": "a measured one from the Crystallography Open Database"}, "ground_state": {"method": "r²SCAN", "program": "our DFT code", "energy_above_hull_meV_per_atom": 68, "magnetic_order": "none"}, "notes_on_the_results": {"notes": ["Charges from +4 to −4 were calculated, in a supercell of 88 atoms whose images lie 9.3 Å apart. There, at one mean-value k-point, away from Γ, VASP relaxed 66 defect structures with PBEsol, and then, with r²SCAN, the best at each charge that the defect held. A relaxation stops, often at its first step in the second functional, once it is predicted to gain under 4 meV more in the first or 8 meV in the second, and that gain is counted. One that runs out of steps may have up to 50 meV left. The size correction (after Kumagai and Oba) uses a static permittivity of 23.", "VASP then ran HSE06 on nine of the defect's structures and on the perfect cell, with the atoms held. Those are the states that were stable in r²SCAN or might become so, and the hybrid hasn't tested any other charge. The valence-band top is the perfect cell's highest level, moved by r²SCAN's step from its k-point to the true top, and the gap of 5.7 eV is HSE06's by our DFT code.", "The study in r²SCAN has these doubts. At a charge of +3, but for the move of the valence-band top to HSE06's, holes are bound hardly more deeply than in the perfect crystal, if at all, and may lie on the host. So that charge isn't counted. With the Fermi level at the conduction-band bottom, Sc on Si's site and a distant vacancy of Sc together cost 2.5 eV less, so there this vacancy may turn into such a pair. By this method a hole also traps itself in the perfect crystal, by 0.56 eV, so no more than the rest of its depth binds it to the defect. Whether a charge more positive than +1 is stable isn't known, since that turns on an energy that this method can't give. The hybrid ran only on its structures, so a level beside a charge of +3 isn't settled here either.", "A hybrid can put a charge's structures and spins in another order than r²SCAN does, and tends to favour bonds between anions. So any other one that r²SCAN had relaxed was to be repeated too, if by r²SCAN's differences of energy it would come within 0.2 eV of being stable in HSE06, within 0.5 eV at a charge that HSE06 hadn't yet run, or within 0.8 eV where it has more such bonds than r²SCAN's choice. That added two runs, at a charge of +3 and +2, but none of them changes the stable states. One further state at a charge of +4 was left out, since r²SCAN holds its carriers only loosely. It may be stable all the same.", "As the Fermi level rises through the gap, the defect's charge seems to go from +3 to +2, then 0, then −4. (+3/+2) isn't settled, and came out 0.48 eV above the valence-band top and 5.20 eV below the conduction-band bottom. (+2/0) lies 1.15 eV above the valence-band top and 4.52 eV below the conduction-band bottom. It takes more than one electron at once (negative U), and there the charge +1 lies 0.26 eV higher.", "At a charge of −4, its 6 nearest O (at first 1.78 Å away) move about 0.15 Å outwards. At a charge of 0, one O atom nearby moves 1.5 Å, into the empty site, and then has 2 O at 1.45 Å. At a charge of +2, one O atom nearby moves 1.5 Å towards the site, and then has 2 O at 1.46 Å, while one other O atom moves 1.1 Å, and 5 atoms have between them formed 3 O–O bonds of 1.46 Å. At a charge of +3, with one unpaired electron and 69% of the atoms' spin on three O, one O atom nearby moves 1.8 Å, into the empty site, and then has 2 O at 1.43 Å.", "At a charge of −1, HSE06 leaves a force of 1.5 eV/Å, net of any in the perfect cell, on an atom of a localised state that misses being stable by 0.38 eV, so that state might gain up to some tenths of an eV by relaxing.", "HSE06 often makes so wide a gap too narrow, by a few tenths of an eV or, in the widest, by over 2 eV, so levels may lie further from one edge or both than is given, and one just inside the true gap may be missed.", "Separate calculations, on this crystal or similar ones, suggest that, at a charge of −2, −3 or −4, the vacancy may have a lower structure than this search found, in which an atom of another element has left its own site for the empty one. So the values that this is estimated to change most aren't given, and others may be off by some tenths of an eV. The other values and notes are for the structures that were found, which may persist behind a barrier that wasn't calculated.", "The remaining notes are on the crystal's structure and ground state.", "The crystal lies 68 meV per atom above another structure of this formula, a measured one (COD 1528085) in space group C2/m."]}, "run_times": {"this_property": ["Our DFT code, r²SCAN single point (22 atoms, 4×4×4 k-mesh): 7 s on 4 vCPUs (AMD EPYC).", "Our DFT code, HSE06 single point with band energies (22 atoms, 3×3×3 k-mesh, bands at 3 k-points): 28 s on 16 vCPUs (AMD EPYC).", "Our DFT code, r²SCAN single point with band energies (22 atoms, 5×5×5 k-mesh, bands at 4 k-points): 4 s on 4 vCPUs (Intel Xeon 6975P-C).", "Our DFT code, r²SCAN DFPT Γ-point phonons, permittivity and Born charges with their ground state (22 atoms, 4×4×4 k-mesh, further k-points of its own for the field's response): 33 s on 16 vCPUs (AMD EPYC).", "pydefect, finite-size charge corrections, 82 runs: 2 to 4 s each on 4 vCPUs, summing to 3.0 min.", "Its runs, timed or not, include those on the perfect crystal, and the semilocal search for the defect's structures."]}}